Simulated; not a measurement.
{"material": "amorphous SiO₂/largely crystalline HfO₂ with an oxide layer of 75% B and 25% Tm", "family": "dipole layers between amorphous silica and largely crystalline hafnia", "design": {"dopant": "Tm", "codopant": "B", "share": 75}, "added_cations_1e14_per_cm2": {"B": 5.44, "Tm": 1.81}, "method": "Learned potentials made this structure. NEP89 quenched the two films, and PET-MAD relaxed them, and then, with every mass set to 25 u, melted the middle of the stack at 5000 K, held it at 3200 K for 4.5 ps, cooled it to 1400 K in 9 ps and then to 100 K, and relaxed it. r²SCAN in our DFT code at 500 eV (PAW, Γ point, dipole correction) then relaxed it for up to 12 steps, towards 0.12 eV/Å. Atoms tagged 0 stayed where the potentials put them, and those tagged 2 moved as one body. The undoped stacks' and crystalline oxides' values were calculated beforehand in our DFT code, with the same PAW files. A threshold shift is the vacuum step of a blank, which is the same stack with a layer of HfO₂, less this stack's. The learned potential is poor for open 4f shells, so it melted Lu in place of Tm, and only the DFT relaxation tells the two apart. There Tm is trivalent, with its 4f electrons held in the core, so their levels are left out of the gap.", "check_against_measurements": "This method missed its check: for six elements, differences between mean shifts were 0.32 V off, where 0.25 was allowed and predicting no change gives 0.44. That supports a large change's direction, and not its size. The other quantities are unchecked. No measured shift was compared for B. No measured shift was compared for Tm.", "limits": "There is no silicon channel, gate metal or fixed charge, and the layer was put at the interface by hand. The potentials have no explicit long-range electrostatics. PET-MAD's energies favour large dipoles more than r²SCAN's do, so it probably exaggerates differences between layers. The slab's free faces can set its gap. The melt's height is fixed by an assumed volume for each oxide, which the added thickness mostly repeats.", "note": "This is one small glass. Its step scatters from glass to glass by 0.6 to 1.2 V, depending on the layer, so only the mean of many is a prediction. A state's shares are as our DFT code divides it among the atoms, and another division would give other shares.", "caution": "Some of these results are doubtful; see the notes after them.", "zero_of_the_shifts": "The blank only adds HfO₂ to HfO₂, which should shift nothing, yet its vacuum step lies 0.26 ± 0.05 V from that of the stack with no layer, for an unknown cause. So the zero of these shifts is unsure by about that much, and those from the blank were mostly more negative than the measured ones. This layer's mean shift is negative from the blank and positive from the stack with no layer, so the calculation doesn't show which way it moves a threshold.", "threshold_shift_of_all_cells_V": {"mean": -0.228, "standard_error": 0.086, "cells": 127, "mean_from_the_stack_with_no_layer": 0.036}, "r2SCAN": {"vacuum_step_hafnia_less_silica_eV": 0.788, "slab_gap_eV": 3.152, "highest_filled_state_shares": {"Si": 0.0, "O": 0.96, "Hf": 0.04, "B": 0.0, "Tm": 0.0}, "lowest_empty_state_shares": {"Si": 0.27, "O": 0.68, "Hf": 0.0, "B": 0.02, "Tm": 0.03}, "threshold_shift_V": -2.583, "largest_force_left_eV_per_angstrom": 0.114, "dopants": {"B": {"effective_coordination_number": 2.88, "oxygen_bond_angstrom": 1.37, "share_of_its_oxygens_on_Si": 0.38, "share_of_its_oxygens_on_Hf": 0.5}, "Tm": {"effective_coordination_number": 4.39, "oxygen_bond_angstrom": 2.164, "share_of_its_oxygens_on_Si": 0.5, "share_of_its_oxygens_on_Hf": 0.4}}, "Si_O_Si_bridges": 44, "oxygens_on_one_Si": 8, "O_O_bonds": 0}, "structure_from_the_learned_potentials": {"cell_angstrom": [10.5, 10.5, 29.0], "elements": "Si O O Si O O Si O O O O O O O O O O O Si Si O Si O O O O Si Si O O Si O O Si Si O Si O Si Si O O O O Si Si O O O O O O O Si Si O O O Si Si Si O O Si O O O Si O O O Si O O O O Hf O O O O Hf O O O O Hf O O O O O O Hf O Hf O O Hf O O O O Hf Hf Hf Hf Hf O Hf Hf Hf Hf O Hf Hf Hf O Hf O O O O Hf O Hf O O O O O O O O O O Hf O O Hf O Hf O O B B O B Tm O O O O O O O Tm B B O O O B O", "tags": "00100110100011011001000010011011101100100111100001101101110010010111010111121121111211222212122221221222112121112122112211122111221212221122211211111111111111111111", "positions_angstrom": [[9.808, 4.388, 6.167], [6.827, 3.411, 7.96], [10.219, 6.251, 12.118], [0.954, 9.727, 6.614], [6.502, 7.398, 5.618], [4.077, 8.262, 12.507], [3.0, 4.498, 9.356], [2.878, 5.903, 8.522], [8.293, 7.87, 9.943], [0.759, 0.532, 5.628], [5.803, 4.938, 6.17], [9.678, 7.114, 7.622], [4.975, 6.614, 10.021], [4.119, 1.608, 11.628], [9.866, 4.404, 7.781], [3.306, 8.397, 9.586], [9.314, 1.336, 12.07], [4.779, 7.23, 7.455], [6.358, 0.833, 6.602], [8.972, 9.235, 10.567], [8.28, 4.0, 5.772], [10.03, 7.358, 6.059], [0.396, 3.266, 5.674], [7.738, 0.859, 7.501], [5.504, 9.917, 11.095], [0.888, 8.255, 5.933], [6.811, 3.658, 6.364], [0.509, 7.148, 11.031], [2.474, 10.035, 11.424], [4.859, 0.7, 7.318], [0.089, 4.749, 9.189], [1.979, 7.447, 11.663], [5.491, 5.544, 12.54], [3.263, 0.778, 7.752], [5.805, 3.262, 9.196], [3.486, 4.747, 10.906], [3.914, 7.117, 8.798], [10.159, 9.804, 7.636], [5.589, 1.001, 11.145], [6.037, 6.415, 6.813], [4.265, 3.652, 8.779], [10.394, 3.67, 12.591], [6.126, 4.28, 10.41], [1.495, 3.91, 9.28], [5.029, 5.316, 11.012], [0.844, 1.93, 6.479], [7.196, 6.24, 7.972], [6.655, 10.052, 5.621], [10.175, 5.834, 5.492], [1.38, 1.862, 11.24], [0.493, 6.294, 9.653], [2.39, 1.992, 7.042], [10.434, 8.671, 10.918], [2.75, 1.041, 10.912], [7.415, 8.677, 6.015], [8.141, 9.761, 11.905], [9.48, 4.372, 10.317], [3.072, 0.999, 9.334], [9.21, 0.554, 8.148], [8.287, 7.394, 8.39], [0.211, 2.112, 12.348], [6.299, 2.237, 5.757], [8.869, 8.301, 5.371], [3.135, 8.582, 11.216], [10.222, 1.77, 7.678], [8.027, 4.948, 12.48], [5.94, 1.754, 9.749], [6.822, 5.334, 13.478], [7.6, 8.695, 7.658], [8.964, 0.097, 9.687], [2.43, 9.941, 7.282], [9.498, 4.804, 11.893], [9.69, 10.483, 19.93], [2.838, 3.362, 16.559], [8.346, 2.512, 15.514], [6.306, 9.017, 23.618], [6.071, 0.375, 16.227], [0.894, 5.567, 17.411], [2.808, 9.019, 23.62], [4.569, 0.291, 17.552], [8.637, 7.319, 15.684], [4.43, 7.211, 16.503], [0.559, 2.774, 16.203], [4.553, 6.614, 21.615], [1.425, 3.217, 19.089], [4.518, 5.657, 17.784], [4.551, 2.616, 23.192], [9.805, 6.578, 23.577], [1.055, 9.338, 21.806], [2.805, 3.764, 23.629], [6.809, 4.241, 14.653], [6.302, 1.323, 23.562], [1.47, 9.927, 14.24], [2.805, 10.454, 22.086], [1.047, 1.368, 21.607], [6.307, 10.454, 22.09], [4.551, 1.363, 21.606], [9.581, 2.262, 18.402], [9.806, 10.458, 22.092], [9.806, 9.021, 23.624], [9.686, 5.178, 19.997], [4.556, 9.336, 21.801], [8.055, 1.367, 21.61], [4.557, 7.87, 23.196], [0.704, 1.319, 19.434], [7.956, 9.609, 19.168], [1.052, 2.616, 23.197], [3.137, 4.196, 18.354], [6.3, 3.765, 23.619], [10.23, 4.26, 18.32], [9.645, 1.382, 16.563], [10.194, 7.161, 17.019], [8.058, 7.87, 23.197], [1.141, 8.34, 17.703], [6.303, 5.204, 22.096], [2.804, 5.205, 22.102], [4.74, 6.717, 19.572], [8.728, 5.497, 17.691], [1.056, 7.872, 23.202], [9.803, 1.325, 23.567], [6.308, 5.42, 19.936], [2.725, 0.254, 19.721], [3.618, 6.385, 14.979], [9.805, 5.208, 22.103], [8.058, 6.616, 21.614], [2.576, 9.581, 17.674], [0.548, 7.992, 15.113], [3.906, 8.158, 18.406], [8.056, 4.09, 21.809], [8.059, 9.339, 21.804], [3.109, 5.484, 19.944], [2.805, 6.577, 23.573], [9.08, 7.976, 18.592], [2.801, 1.323, 23.557], [1.054, 4.091, 21.814], [6.308, 6.574, 23.567], [8.036, 6.352, 19.418], [6.653, 7.955, 19.41], [4.55, 4.087, 21.804], [8.053, 2.618, 23.196], [9.802, 3.767, 23.629], [4.596, 1.069, 19.459], [6.326, 0.15, 19.928], [1.051, 6.619, 21.619], [0.392, 9.34, 14.996], [1.582, 0.802, 14.453], [6.915, 1.34, 12.119], [8.117, 0.714, 12.048], [2.533, 7.853, 14.134], [0.791, 1.612, 13.734], [2.344, 1.34, 15.424], [6.04, 2.261, 15.73], [1.018, 0.529, 17.669], [6.061, 9.969, 14.51], [7.762, 0.094, 17.361], [6.324, 7.676, 16.199], [6.108, 8.828, 12.844], [7.087, 3.014, 15.29], [1.915, 2.553, 16.064], [4.45, 2.908, 18.996], [9.972, 10.17, 15.512], [6.955, 6.895, 14.036], [7.364, 7.302, 15.402], [3.326, 8.858, 15.911]]}, "structure_after_r2SCAN": {"cell_angstrom": [10.5, 10.5, 29.0], "elements": "Si O O Si O O Si O O O O O O O O O O O Si Si O Si O O O O Si Si O O Si O O Si Si O Si O Si Si O O O O Si Si O O O O O O O Si Si O O O Si Si Si O O Si O O O Si O O O Si O O O O Hf O O O O Hf O O O O Hf O O O O O O Hf O Hf O O Hf O O O O Hf Hf Hf Hf Hf O Hf Hf Hf Hf O Hf Hf Hf O Hf O O O O Hf O Hf O O O O O O O O O O Hf O O Hf O Hf O O B B O B Tm O O O O O O O Tm B B O O O B O", "tags": "00100110100011011001000010011011101100100111100001101101110010010111010111121121111211222212122221221222112121112122112211122111221212221122211211111111111111111111", "positions_angstrom": [[9.808, 4.388, 6.167], [6.827, 3.411, 7.96], [10.19, 6.213, 12.091], [0.954, 9.727, 6.614], [6.502, 7.398, 5.618], [4.086, 8.206, 12.456], [3.003, 4.497, 9.358], [2.878, 5.903, 8.522], [8.274, 7.872, 9.941], [0.759, 0.532, 5.628], [5.803, 4.938, 6.17], [9.678, 7.114, 7.622], [4.978, 6.591, 10.01], [4.168, 1.558, 11.622], [9.866, 4.404, 7.781], [3.309, 8.397, 9.572], [9.358, 1.339, 12.036], [4.779, 7.23, 7.455], [6.358, 0.833, 6.602], [8.976, 9.228, 10.57], [8.28, 4.0, 5.772], [10.03, 7.358, 6.059], [0.396, 3.266, 5.674], [7.738, 0.859, 7.501], [5.58, 9.876, 11.078], [0.888, 8.255, 5.933], [6.811, 3.658, 6.364], [0.491, 7.113, 11.021], [2.483, 10.016, 11.408], [4.859, 0.7, 7.318], [0.091, 4.712, 9.198], [1.97, 7.407, 11.62], [5.539, 5.501, 12.522], [3.263, 0.778, 7.752], [5.803, 3.241, 9.198], [3.487, 4.741, 10.907], [3.914, 7.117, 8.798], [10.159, 9.804, 7.636], [5.638, 0.959, 11.137], [6.037, 6.415, 6.813], [4.265, 3.652, 8.779], [10.483, 3.635, 12.61], [6.131, 4.26, 10.398], [1.507, 3.895, 9.25], [5.038, 5.294, 11.011], [0.844, 1.93, 6.479], [7.196, 6.24, 7.972], [6.655, 10.052, 5.621], [10.175, 5.834, 5.492], [1.432, 1.865, 11.209], [0.467, 6.264, 9.638], [2.39, 1.992, 7.042], [10.434, 8.64, 10.886], [2.79, 1.021, 10.914], [7.415, 8.677, 6.015], [8.19, 9.758, 11.92], [9.516, 4.29, 10.334], [3.098, 0.985, 9.329], [9.21, 0.554, 8.148], [8.287, 7.394, 8.39], [0.276, 2.07, 12.346], [6.299, 2.237, 5.757], [8.869, 8.301, 5.371], [3.12, 8.555, 11.206], [10.222, 1.77, 7.678], [8.052, 4.822, 12.485], [5.946, 1.729, 9.73], [6.845, 5.206, 13.492], [7.6, 8.695, 7.658], [8.966, 0.082, 9.676], [2.43, 9.941, 7.282], [9.528, 4.727, 11.914], [9.706, 10.288, 19.869], [2.812, 3.231, 16.462], [8.341, 2.322, 15.479], [6.323, 8.813, 23.558], [6.097, 0.217, 16.199], [0.924, 5.377, 17.38], [2.825, 8.816, 23.56], [4.61, 0.116, 17.508], [8.704, 7.174, 15.655], [4.51, 7.086, 16.487], [0.531, 2.575, 16.164], [4.57, 6.41, 21.556], [1.441, 3.025, 19.013], [4.512, 5.506, 17.708], [4.568, 2.412, 23.132], [9.821, 6.374, 23.517], [1.072, 9.135, 21.747], [2.822, 3.561, 23.57], [6.815, 4.074, 14.622], [6.319, 1.119, 23.503], [1.485, 9.76, 14.18], [2.822, 10.25, 22.027], [1.064, 1.164, 21.547], [6.324, 10.25, 22.03], [4.568, 1.16, 21.546], [9.579, 2.07, 18.378], [9.823, 10.254, 22.033], [9.823, 8.818, 23.565], [9.694, 4.968, 19.933], [4.573, 9.133, 21.741], [8.072, 1.163, 21.551], [4.573, 7.666, 23.137], [0.718, 1.137, 19.398], [7.966, 9.424, 19.148], [1.069, 2.412, 23.137], [3.134, 4.028, 18.284], [6.316, 3.561, 23.56], [10.23, 4.062, 18.258], [9.63, 1.164, 16.569], [10.242, 6.985, 17.014], [8.074, 7.666, 23.138], [1.195, 8.15, 17.666], [6.32, 5.001, 22.036], [2.82, 5.002, 22.042], [4.759, 6.526, 19.532], [8.748, 5.316, 17.63], [1.072, 7.668, 23.142], [9.82, 1.122, 23.508], [6.322, 5.227, 19.863], [2.742, 0.076, 19.641], [3.77, 6.272, 14.916], [9.822, 5.004, 22.043], [8.075, 6.412, 21.555], [2.605, 9.422, 17.652], [0.589, 7.817, 15.074], [3.94, 8.002, 18.368], [8.072, 3.886, 21.75], [8.076, 9.135, 21.745], [3.128, 5.287, 19.879], [2.822, 6.373, 23.513], [9.095, 7.791, 18.551], [2.818, 1.119, 23.498], [1.071, 3.888, 21.755], [6.325, 6.371, 23.508], [8.05, 6.158, 19.372], [6.668, 7.764, 19.373], [4.567, 3.884, 21.745], [8.07, 2.415, 23.137], [9.819, 3.563, 23.569], [4.61, 0.91, 19.42], [6.336, -0.036, 19.86], [1.068, 6.415, 21.559], [0.415, 9.16, 14.941], [1.604, 0.629, 14.425], [6.966, 1.343, 12.08], [8.165, 0.712, 12.04], [2.583, 7.706, 14.133], [0.865, 1.466, 13.674], [2.331, 1.145, 15.428], [6.025, 2.1, 15.698], [0.995, 0.33, 17.625], [6.083, 9.848, 14.442], [7.786, -0.068, 17.319], [6.402, 7.585, 16.198], [6.147, 8.685, 12.815], [7.088, 2.837, 15.265], [1.89, 2.388, 16.027], [4.453, 2.73, 18.9], [9.99, 9.989, 15.443], [7.003, 6.756, 14.047], [7.429, 7.178, 15.398], [3.369, 8.707, 15.873]]}, "notes_on_the_results": {"known_limit": "Where our DFT code holds a lanthanide's 4f shell in the core, it uses pslibrary's PAW files with an added f projector. That projector was set by agreement with VASP, so a repeat in VASP isn't wholly independent. "}, "run_times": ["melt and quench of 2 cells with the learned potential PET-MAD, 64 runs (164 atoms): 2,099 to 4,952 s each on 4 vCPUs (AMD EPYC, Intel Xeon).", "r²SCAN relaxation in our DFT code, 128 runs (164 atoms): 104 to 811 s each on 16 vCPUs (AMD EPYC, Intel Xeon).", "HSE06 single point in our DFT code, 4 runs (164 atoms): 453 to 1,046 s each on 16 vCPUs (AMD EPYC, Intel Xeon)."]}